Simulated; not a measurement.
{"material": "amorphous Ta₅₆W₂₅Ge₁₉ oxide", "nominal_atomic_percent": {"Ge": 5.38, "O": 71.67, "Ta": 15.86, "W": 7.08}, "how_its_cells_were_made": "The learned potential PET-MAD-S 1.6 cooled 6 melts of about 100 atoms (starting temperature 3900 to 4300 K) at 85 to 95 K/ps, with its pressure corrected to DFT's, to 45% of their starting temperature, and then to 300 K in a few ps. VASP, in r²SCAN+rVV10 without spin, then relaxed each glass's atoms and volume at 0 K. Springs kept the hot anions from pairing. So fast a quench leaves more disorder than a real glass has, and the composition may really crystallise or unmix.", "cell": "Number 4 of 6. One cell's values scatter about the glass's.", "atoms_in_the_cell": {"Ge": 6, "O": 73, "Ta": 16, "W": 7}, "structure": {"method": "A learned potential's quench, last relaxed in r²SCAN+rVV10 by our DFT code.", "cubic_cell_side_angstrom": 11.547, "positions_angstrom": {"Ge": [[4.07, 1.7, 7.93], [3.11, 6.01, 0.84], [9.73, 3.14, 7.21], [4.58, 0.3, 10.65], [5.15, 4.3, 2.53], [6.64, 3.0, 6.66]], "O": [[1.51, 3.36, 9.43], [3.07, 7.58, 1.59], [5.87, 8.0, 2.43], [9.42, 6.78, 8.91], [0.57, 9.26, 11.38], [11.35, 1.29, 3.17], [6.16, 5.57, 9.45], [10.82, 6.39, 5.38], [7.67, 9.84, 5.51], [10.18, 11.03, 5.32], [8.66, 0.64, 3.69], [1.48, 5.38, 0.59], [7.18, 8.86, 8.24], [1.93, 8.91, 8.96], [0.43, 2.2, 0.3], [5.11, 9.91, 6.59], [8.06, 2.89, 7.66], [7.08, 8.47, 0.09], [8.7, 9.93, 10.09], [7.74, 10.16, 2.3], [3.93, 6.14, 10.88], [3.21, 5.78, 5.38], [0.54, 5.74, 8.99], [10.52, 8.43, 7.13], [9.99, 4.64, 1.77], [2.48, 1.39, 2.44], [8.39, 8.22, 3.63], [10.72, 6.28, 11.36], [10.05, 0.9, 10.2], [6.09, 0.35, 3.21], [9.51, 8.77, 0.92], [6.12, 11.05, 10.24], [3.59, 4.78, 1.98], [3.31, 5.73, 8.38], [0.76, 5.2, 3.38], [1.07, 4.57, 6.39], [1.28, 9.96, 2.49], [1.65, 10.07, 6.27], [10.92, 2.21, 8.06], [9.94, 2.58, 5.53], [5.63, 1.68, 7.12], [5.28, 2.6, 2.85], [10.46, 3.79, 10.09], [3.51, 10.54, 10.18], [7.96, 3.0, 2.06], [5.59, 5.12, 4.0], [10.92, 11.19, 1.12], [3.27, 0.26, 7.43], [3.81, 0.38, 4.58], [8.15, 6.49, 1.69], [3.53, 9.24, 4.59], [5.16, 8.27, 9.77], [11.38, 10.23, 8.81], [10.44, 9.67, 3.21], [7.14, 2.7, 5.0], [5.23, 7.07, 7.4], [5.72, 7.6, 5.05], [4.33, 1.72, 9.66], [6.26, 4.76, 1.26], [5.84, 4.53, 6.68], [8.0, 7.11, 6.32], [8.93, 11.52, 7.75], [0.05, 7.53, 1.97], [8.37, 4.78, 11.05], [0.8, 1.13, 5.73], [9.94, 4.85, 7.49], [1.4, 7.27, 6.73], [3.24, 3.14, 7.43], [1.89, 11.4, 0.33], [1.19, 0.64, 9.58], [3.88, 10.34, 2.29], [4.7, 0.85, 0.72], [1.65, 7.62, 4.04]], "Ta": [[6.53, 8.65, 6.44], [1.17, 6.12, 5.06], [0.89, 0.88, 1.53], [0.85, 8.88, 7.42], [8.79, 10.16, 3.97], [5.02, 5.94, 5.63], [4.24, 0.57, 2.58], [2.68, 8.87, 2.94], [7.22, 1.82, 3.37], [3.51, 10.66, 5.87], [0.02, 5.72, 1.72], [6.78, 9.33, 10.03], [2.01, 4.47, 7.97], [1.61, 10.43, 10.22], [9.68, 6.75, 6.88], [0.11, 2.18, 9.89]], "W": [[10.87, 1.09, 4.9], [8.16, 4.74, 1.2], [10.5, 5.57, 9.77], [11.05, 9.37, 1.44], [7.49, 8.31, 2.0], [9.75, 11.03, 9.16], [4.8, 6.56, 9.23]]}}, "density": {"method": "The volume that VASP's r²SCAN+rVV10 gave after the learned potential's quench.", "known_error": "It was 4% from the measured density (root mean square) in 45 oxide glasses and dense films.", "g_per_cm3": 6.24}, "thermal_conductivity": {"method": "Calculated by the harmonic theory of Allen and Feldman, in r²SCAN+rVV10 without spin, by our plane-wave PAW DFT code. That relaxed the cell's atoms again at its volume, to 0.003 eV/Å, and found its force constants by perturbation theory, at 500 eV and Γ. They were interpolated to 4×4×4 wavevectors, with the long-ranged forces of the Born charges. A mode's diffusivity sums its couplings to the others by the heat flux, and we gave that sum's delta function a Gaussian's standard deviation of 1.1 meV, which is four spacings of the lower half of the modes. The modes have Bose–Einstein statistics, and the structure is frozen at every temperature. Anharmonicity, the long free paths of sound waves, any electrons' heat and a film's interfaces are left out.", "known_error": "It usually reads low, and it failed its check on films. For about 55 bulk oxide glasses at room temperature, it gave a median 0.8 of the measured value, and 0.65 to 1.1 for eight in ten. About a quarter of those were measured as diffusivities, which we multiplied by our own heat capacities. For 19 oxide and nitride films the median was 0.8 too, but that range was 0.5 to 1.6, and it predicted the changes between one laboratory's films no better than assuming none. In–Zn and In–Ga–Zn oxides read 0.45 to 0.75, and no oxide of Hf or Zr could be checked. Other temperatures are nearly unchecked, and the cold values can be much lower still, as Si₃N₄'s was at 100 K.", "cautions": ["Some of these results are doubtful; see the notes after them."], "at_300_k_w_per_m_k": 0.57, "along_x_y_and_z_at_300_k_w_per_m_k": [0.555, 0.522, 0.633], "by_temperature_w_per_m_k": {"100 K": 0.328, "150 K": 0.421, "200 K": 0.485, "250 K": 0.533, "300 K": 0.57, "400 K": 0.621, "500 K": 0.651, "600 K": 0.671}, "notes_on_the_results": {"cautions": ["In this cell, some interpolated modes away from Γ are imaginary, and are left out."]}}, "dielectric_response": {"method": "Perturbation theory in r²SCAN+rVV10 by our DFT code, on a shifted 2×2×2 mesh, with the ions' part from the harmonic modes at Γ. One soft mode can dominate that part in a cell.", "known_error": "These weren't themselves checked against measurements. In 356 oxide cells both constants were a median 2% above those of a method in VASP, whose static constant erred by about 25% against measured oxides. That one was 1.6 to 1.8 times too high for five of nine films with much La or Zr, and only 0.4 to 0.6 of the four highest measured constants, those of Nb₂O₅, SrTa₂O₆, LaLuO₃ and a bismuth borate.", "electronic_dielectric_constant": 3.7, "static_dielectric_constant": 13.7, "mean_born_charges_e": {"Ge": 3.98, "O": -2.19, "Ta": 6.11, "W": 5.49}}, "run_times": ["r²SCAN+rVV10 relaxation, perturbation theory with a field and Allen–Feldman sums in our DFT code (102 atoms): 673 s on 16 vCPUs (AMD EPYC)."]}